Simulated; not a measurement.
{"formula": "Sr3Ir2C", "space_group": "C2/c", "property": "surface energy and work function", "of": {"face": "(1 0 1)", "termination": "Sr, with Ir at 1.94 Å beneath it as cut"}, "method": {"name": "r²SCAN on a slab", "program": "dft", "known_error": "In our r²SCAN tests, work functions were 0.2 eV too low on average and up to 0.7 (37 faces of 16 crystals), and five elements' mean surface energies within 21% of measurement; compounds' are untested."}, "notes": ["The surface stress is rough: in our test on one face of a metal, it went from 0.8 to 1.9 N/m with the mesh and the thickness.", "The cut isn't flat, but goes round some atoms.", "The slab is bare and stoichiometric. A learned potential (PET-OMat) chose its cut and starting positions, from which r²SCAN relaxed it, with its middle held. A reconstruction may have been missed, and no other thickness was tried.", "The values leave out spin–orbit coupling."], "caution": "Some of these results are doubtful; see the notes after them.", "structure": {"cell": {"a": 9.406, "b": 8.826, "c": 7.206, "beta": 100.48}, "sites": [["Sr", "4e", 0, 0.1071, 0.25], ["Sr", "8f", 0.1728, 0.4292, 0.9889], ["Ir", "8f", 0.1608, 0.2296, 0.6273], ["C", "4e", 0, 0.7816, 0.25]], "relaxed_in": "r²SCAN", "starting_structure": "a calculated one from the Alexandria database", "slab": {"atoms": 48, "thickness_A": 10.4, "surface_cell": {"a": 8.83, "b": 12.85, "gamma": 90.0}}}, "values": {"surface_energy_J_per_m2": 0.75, "work_function_eV": 2.62, "tensile_surface_stress_averaged_over_directions_N_per_m": 1.5, "outer_atoms_move_out_from_slab_middle_A": {"Sr": -0.96}}, "ground_state": {"method": "r²SCAN", "program": "dft", "energy_above_hull_meV_per_atom": 26, "magnetic_order": "none"}, "notes_on_the_results": {"notes": ["Relaxing moves Sr atoms by up to 2.6 Å, so the values are of a face that has rearranged, and may no longer end as it was cut.", "The cut breaks 21.2 Sr–Ir (3.06 to 3.47 Å) bonds per nm², besides 7.1 Sr–C (3.55 Å) contacts, for the two new faces together.", "Another cut of this face gives 0.72 J/m²."]}, "run_times": {"this_property": ["The learned potential PET-OMat, first guess at the structure, which DFT may not use (12 atoms): 8 s on 4 vCPUs (AMD EPYC).", "The learned potential PET-OMat, screening and relaxations of candidate slabs, 3 runs (at most 112 atoms): from 2.0 min (1 face) to 8.5 min (15 faces) on 16 vCPUs, summing to 13 min.", "r²SCAN relaxation in a fixed cell, 6 runs (cell with vacuum): from 2.1 min (48 atoms, 15 k-points, 7 steps) to 7.4 min (60 atoms, 12 k-points, 9 steps) on 16 vCPUs (Intel Xeon), summing to 23 min.", "r²SCAN single point, 9 runs: from 45 s (12 atoms, 810 k-points) to 5.2 min (60 atoms, 30 k-points, cell with vacuum) on 16 vCPUs, summing to 19 min.", "Together these used 15 vCPU-hours.", "These runs were for 6 cuts of its faces together."]}}